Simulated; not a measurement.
{"formula": "CaAlSi", "space_group": "P6_3/mmc", "property": "orbital make-up of the electronic states", "method": {"name": "r²SCAN, with Löwdin's projections of the states", "program": "our DFT code", "known_error": "In our tests on 61 crystals, our DFT code and VASP agreed within 0.05 eV on a centre and 1 point on a share nine times in ten, but another choice of orbitals often changes a share by 10 to 60% of itself, and typically moves a centre by 0.1 eV, or by 0.3 for an early metal's d and 0.7 for a metal's p."}, "notes": ["Our DFT code projects the states on free atoms' orbitals, made orthogonal by Löwdin's method, and our own script averages over energy, so counts and shares are approximate.", "A shell's centre is the mean energy of the middle 80% of its filled states, over all its element's atoms, and its marks are the means around their 10% and 90% points. Its count includes its share of the bonds, so a formally empty shell has one too.", "Energies are from the Fermi level, and states are counted down to −17 eV. A shell may have gaps between its marks, so its centre is a mean and needn't be a level. Weight in a distant band can pull a mark far out, and the centre too.", "Densities of states are of both spins, and are converged to about 5%, except beside narrow peaks and in dips. Those at the Fermi level are averaged over about 0.1 eV, so beside a steep edge they take in its tail.", "The rest of the states lies in shells that aren't named, such as most elements' outer s, or in no orbital, as between the atoms. Most metals' empty p shells aren't projected on, so their neighbours' counts and shares take in part of that weight.", "The empty d shell of Ca is projected on for the shares, and not for the counts.", "The d shell of Ca is wide enough to take in part of the neighbours' states, so its weight at the Fermi level can be too high."], "structure": {"cell": {"a": 4.191, "c": 26.361}, "sites": [["Ca", "2a", 0, 0, 0], ["Ca", "4e", 0, 0, 0.1676], ["Al", "2c", "1/3", "2/3", 0.25], ["Al", "4f", "1/3", "2/3", 0.0899], ["Si", "2d", "1/3", "2/3", 0.75], ["Si", "4f", "1/3", "2/3", 0.5786]], "relaxed_in": "r²SCAN", "starting_structure": "a calculated one from the Materials Project"}, "values": {"filled_shells": {"Al 3p": {"electrons_per_atom": 2.5, "centre_eV": -3.51, "lower_mark_eV": -8.8, "upper_mark_eV": -0.8}, "Si 3p": {"electrons_per_atom": 3.5, "centre_eV": -3.12, "lower_mark_eV": -6.0, "upper_mark_eV": -1.4}}, "states_at_the_fermi_level_per_eV_per_atom": 0.32, "mean_states_per_eV_per_atom_in_ranges_from_the_fermi_level": {"−1.5 to 0 eV": 0.25, "−0.3 to 0 eV": 0.3, "0 to 0.3 eV": 0.38, "0 to 1.5 eV": 0.39}, "shares_at_the_fermi_level_percent": {"Ca 3d": 47, "Al 3p": 20, "Si 3p": 17, "the rest": 16}, "states_at_the_fermi_level_per_eV_per_atom_of_its_element": {"Ca 3d": 0.46, "Al 3p": 0.19, "Si 3p": 0.16}}, "ground_state": {"method": "r²SCAN", "program": "our DFT code", "energy_above_hull_meV_per_atom": 0, "magnetic_order": "none"}, "notes_on_the_results": {"notes": ["Within 1.5 eV of the Fermi level the density of states, per eV and atom and averaged over about 0.1 eV, is highest (0.63) at the upper end of that range. Within 1.5 eV of the Fermi level it is lowest (0.15) at −0.95 eV."]}, "run_times": {"this_property": ["Our DFT code, r²SCAN single point with density of states, 2 runs (18 atoms, 300 k-points, 972-point k-mesh for the density of states): 13 to 16 s each on 16 vCPUs (AMD EPYC).", "Of these, the runs added for the analysis of the shells (methods run: r²SCAN) used 4.3 vCPU-minutes.", "Of these, the runs added for the analysis of the Fermi level (methods run: r²SCAN) used 3.5 vCPU-minutes.", "A calculation may also rest on runs that weren't added for it."]}}